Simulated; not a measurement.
{"formula": "Fe3Ge", "space_group": "Fm-3m", "property": "phonon spectrum", "method": {"name": "harmonic phonons by finite displacements in r²SCAN", "program": "Our DFT code for the forces and phonopy 4.13 for the interpolation, with our own scripts for the force constants and sums", "known_error": "In our tests of r²SCAN, 11 of 136 crystals with a measured structure had an imaginary mode, and in 7 crystals whose lowest mode was at 20i to 73i cm⁻¹, VASP's lay within 9 cm⁻¹ of it."}, "notes": ["The force constants are from frozen waves at 6 distinct wavevectors, on a superlattice that is at least 11 Å across. The softest waves were calculated again with more k-points.", "The electrons are smeared by 0.15 eV, which weakens any anomaly that comes from the Fermi surface.", "The zone's boundary is listed only where a wave doubles the cell.", "The k-points can move a metal's low modes far: in our tests a denser mesh raised one by half in one metal, and made a large imaginary one real in another.", "The dispersion's lines are in the reciprocal axes of the conventional cell, and run from Γ up to the wave that doubles the primitive cell. A point with * is interpolated, which is least sure for the lowest branches, and can make a real mode imaginary. A mode with * that lies below the lowest calculated one may be the interpolation's own error.", "A negative frequency is an imaginary one.", "Wavevectors q are in the reciprocal axes of the conventional cell.", "The remaining notes are on the crystal's structure and ground state.", "A real form can lie above another if it is made at high pressure or temperature. DFT can also misrank two forms, as r²SCAN puts rutile above anatase, and hcp Co above bcc.", "r²SCAN puts the magnetic metals Cr, Fe and Co too low in energy beside many of their compounds, so one that has been made can seem unstable, most of all where that element is among its competing phases.", "r²SCAN can give a metal moments that are too large, or that the real one lacks, and can choose the wrong order."], "caution": "Some of these results are doubtful; see the notes after them.", "structure": {"cell": {"a": 5.753}, "sites": [["Fe", "4a", 0, 0, 0], ["Fe", "8c", 0.25, 0.25, 0.25], ["Ge", "4b", 0.5, 0.5, 0.5]], "relaxed_in": "r²SCAN", "starting_structure": "a calculated one from the Materials Project"}, "values": {"has_imaginary_modes": true, "most_imaginary_frequency_cm-1": -28, "most_imaginary_at": "q = (1/2, 1/2, 0)", "highest_frequency_cm-1": 299, "optical_frequencies_at_gamma_cm-1": [198, 198, 198, 208, 208, 208, 282, 282, 282], "frequencies_at_zone_boundary_cm-1": {"X": [90, 90, 167, 182, 182, 208, 208, 220, 233, 236, 299, 299], "L": [99, 99, 101, 120, 120, 181, 250, 255, 258, 258, 266, 266]}, "dispersion_cm-1": {"(ζ, 0, 0)": {"ζ = 0": [0, 0, 0, 198, 198, 198, 208, 208, 208, 282, 282, 282], "ζ = 1/4*": [49, 49, 59, 165, 165, 199, 201, 237, 237, 276, 276, 280], "ζ = 1/2": [97, 97, 112, 129, 129, 200, 200, 258, 258, 270, 270, 272], "ζ = 3/4*": [100, 100, 148, 148, 153, 204, 222, 234, 234, 254, 291, 291], "ζ = 1": [90, 90, 167, 182, 182, 208, 208, 220, 233, 236, 299, 299]}, "(ζ, ζ, 0)": {"ζ = 0": [0, 0, 0, 198, 198, 198, 208, 208, 208, 282, 282, 282], "ζ = 1/4*": [-32, 69, 113, 143, 155, 196, 200, 246, 251, 265, 273, 287], "ζ = 1/3*": [-35, 89, 123, 140, 150, 195, 199, 242, 260, 265, 272, 290], "ζ = 1/2": [-28, 70, 130, 143, 190, 192, 200, 219, 247, 270, 287, 293], "ζ = 3/4*": [56, 98, 111, 164, 183, 191, 204, 228, 250, 269, 273, 294], "ζ = 1": [90, 90, 167, 182, 182, 208, 208, 220, 233, 236, 299, 299]}, "(ζ, ζ, ζ)": {"ζ = 0": [0, 0, 0, 198, 198, 198, 208, 208, 208, 282, 282, 282], "ζ = 1/8*": [17, 17, 76, 165, 183, 183, 219, 219, 238, 272, 282, 282], "ζ = 1/4*": [47, 47, 123, 147, 162, 162, 233, 233, 243, 270, 281, 281], "ζ = 3/8*": [78, 78, 101, 140, 140, 192, 220, 247, 247, 275, 275, 275], "ζ = 1/2": [99, 99, 101, 120, 120, 181, 250, 255, 258, 258, 266, 266]}}, "density_of_states": {"bin_width_cm-1": 20, "percent_of_modes": [0, 1, 3, 5, 5, 6, 6, 5, 8, 7, 7, 10, 9, 12, 12], "percent_imaginary": 0.7}, "mean_frequency_cm-1": null, "zero_point_energy_meV_per_atom": null, "vibrational_entropy_J_per_K_mol_atoms": null, "isochoric_heat_capacity_J_per_K_mol_atoms": null}, "ground_state": {"method": "r²SCAN", "program": "our DFT code", "energy_above_hull_meV_per_atom": 65, "magnetic_order": "ferromagnetic"}, "notes_on_the_results": {"notes": ["There are imaginary modes at 1 of the 6 wavevectors that were calculated. The lowest calculated mode is 28i cm⁻¹ at q = (1/2, 1/2, 0). It has 64% of its kinetic energy on Fe and 36% on Ge, and moves the atoms mostly across the wavevector. So in r²SCAN the crystal would distort at 0 K, but that functional can invent such a mode in a magnetic metal. In our test it gave a stable ferromagnet (hcp Co) a mode of about 250i cm⁻¹ in two codes, where PBEsol has a real one at 266 cm⁻¹.", "The sums over the modes don't count as values, since they need every mode to be real. With every imaginary mode, which is 0.7% of all, taken as a real one of the same size, the sums over the zone give a mean frequency of 190 cm⁻¹, a zero-point energy of 35.4 meV per atom, and at 298 K an entropy of 31.0 and a heat capacity of 23.0 J/(K·mol of atoms).", "The forces are those of its calculated ferromagnetic order at 0 K.", "The remaining notes are on the crystal's structure and ground state.", "The crystal lies 65 meV per atom above another structure of this formula, one from the Materials Project in space group Pm-3m."]}, "run_times": {"this_property": ["Our DFT code, r²SCAN single point, 2 runs (4 atoms, spin-polarised): 13 s (3,456 k-points) and 30 s (20×20×20 k-mesh) on 4 vCPUs (AMD EPYC).", "Our DFT code, r²SCAN single point, 13 runs (spin-polarised): from 41 s (4 atoms, 3,456 k-points) to 6.5 min (16 atoms, 2,000 k-points) on 16 vCPUs (AMD EPYC), summing to 36 min.", "phonopy, phonon spectrum and thermal properties from given force constants (4 atoms): 2 s on 4 vCPUs (AMD EPYC).", "phonopy, phonon density of states from given force constants (4 atoms): 2 s on 4 vCPUs (AMD EPYC).", "phonopy, phonon dispersion from given force constants (4 atoms): 2 s on 4 vCPUs (AMD EPYC).", "Together these used 9.6 vCPU-hours."]}}